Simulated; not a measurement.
{"formula": "SrSn", "space_group": "Cmcm", "property": "plasma frequency and Fermi velocity", "method": {"name": "r²SCAN", "program": "The DFT code and BoltzTraP2 26.3.1", "known_error": "In our tests on 28 metals, its plasma frequencies missed the measured ones by 13% in the median and were mostly too high, most of all in the magnets Fe and FeSn, at 1.7 and 2.6 times the measured."}, "notes": ["BoltzTraP2 interpolated the bands from 847 irreducible k-points. The sums over the Fermi surface are at 300 K, without spin–orbit coupling. The plasma frequency is Drude's, unscreened. All electrons are taken to have one mean free path λ, which isn't calculated. Correlations that make electrons heavier are left out.", "The remaining notes are on the crystal's structure and ground state.", "A crystal with this formula and space group has been made, but this one began from another, predicted structure, and needn't have the same arrangement of atoms."], "values": {"plasma_frequency_eV": 1.98, "rms_fermi_velocity_1e5_m_per_s": 3.63, "resistivity_times_mean_free_path_1e-16_ohm_m2": 49.8, "lowest_plasma_frequency_eV": 1.55, "highest_plasma_frequency_eV": 2.45, "resistivity_times_mean_free_path_along_best_axis_1e-16_ohm_m2": 37.1, "resistivity_times_mean_free_path_along_worst_axis_1e-16_ohm_m2": 68.0}, "structure": {"cell": {"a": 5.091, "b": 14.954, "c": 7.335}, "sites": [["Sr", "4c", 0, 0.0417, 0.25], ["Sr", "4c", 0, 0.7765, 0.25], ["Sn", "8f", 0, 0.4018, 0.0497]], "relaxed_in": "r²SCAN", "starting_structure": "a calculated one from the Alexandria database"}, "ground_state": {"method": "r²SCAN", "program": "dft", "energy_above_hull_meV_per_atom": 14, "magnetic_order": "none"}, "notes_on_the_results": {"notes": ["The plasma frequency is 2.45 eV along a, 1.82 along c and 1.55 along b, with a root mean square of 1.98. On their own k-mesh, these sums have 0.40 states per eV and atom at the Fermi level.", "The resistivity times λ is 37.1 × 10⁻¹⁶ Ω m² along a, 54.0 along c and 68.0 along b, with a harmonic mean of 49.8.", "The remaining notes are on the crystal's structure and ground state.", "The crystal lies 14 meV per atom above another structure of this formula, a measured one (COD 1541229) in space group Cmcm too but with its atoms arranged differently."]}, "run_times": {"this_property": ["r²SCAN single point with band energies (8 atoms, 160 k-points, bands at 70 k-points): 18 s on 4 vCPUs (AMD EPYC).", "r²SCAN single point with band energies, 6 runs (8 atoms, 160 k-points): from 6 s (bands at 136 k-points) to 30 s (bands at 320 k-points) on 16 vCPUs, summing to 97 s.", "BoltzTraP2, band interpolation and Boltzmann transport, 4 runs (8 atoms): from 3 s (5 bands, 136 irreducible k-points) to 7 s (6 bands, 847 irreducible k-points) on 4 vCPUs (AMD EPYC), summing to 17 s.", "Together these used 28 vCPU-minutes."]}}